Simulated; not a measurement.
{"formula": "Pd2AgSe", "space_group": "Cmcm", "property": "electric field gradients and quadrupole couplings", "method": {"name": "r²SCAN", "program": "dft", "known_error": "In our tests on 74 crystals, 83 quadrupole couplings of various elements lay typically 10% from the measured ones, and within 25% four times in five, though small ones can be far off."}, "notes": ["The gradients are for atoms at rest. Vzz is the tensor's principal value of largest size."], "caution": "Some of these results are doubtful; see the notes after them.", "structure": {"cell": {"a": 3.655, "b": 12.866, "c": 5.86}, "sites": [["Pd", "8f", 0, 0.1231, 0.0092], ["Ag", "4c", 0, 0.4849, 0.25], ["Se", "4c", 0, 0.7144, 0.25]], "relaxed_in": "r²SCAN", "starting_structure": "a calculated one from the Alexandria database"}, "values": {"sites": {"Pd": {"Vzz_1e21_V_per_m2": null}, "Ag": {"Vzz_1e21_V_per_m2": -2.77, "asymmetry": 0.9, "Vzz_axis": "along a"}, "Se": {"Vzz_1e21_V_per_m2": 0.91, "asymmetry": 0.71}}}, "ground_state": {"method": "r²SCAN", "program": "dft", "energy_above_hull_meV_per_atom": 106, "magnetic_order": "none"}, "notes_on_the_results": {"notes": ["In 10²¹ V/m², Vzz comes out as +3.57 (asymmetry 0.73) at Pd. That isn't given as a value, since it's what is left of large parts that cancel, on which our codes have disagreed.", "By Löwdin's projections, Ag's d orbitals hold 9.85 electrons, and dxy + dx²−y² − (dxz + dyz)/2 − dz² is +0.01, with z along the axis of Vzz. These counts move charge from anions to cations, so they compare only between sites with like neighbours, and to about 0.03 electron. A positive imbalance makes Vzz more positive, but uneven p orbitals, which aren't counted, often outweigh it.", "At Se, a coarser mesh of k-points may change the gradient by up to a quarter, or by 0.04 × 10²¹ V/m² where it is small.", "Where the asymmetry is near 1, Vzz's sign and axis say little."]}, "run_times": {"this_property": ["r²SCAN single point with electric field gradients, 2 runs (8 atoms): 26 s (1,440 k-points) and 37 s (3,000 k-points) on 16 vCPUs (Intel Xeon).", "r²SCAN single point (8 atoms, 648 k-points): 71 s on 4 vCPUs (Intel Xeon).", "Together these used 22 vCPU-minutes."]}}